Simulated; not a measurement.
{"formula": "ZnFeVO4", "space_group": "C2/m", "property": "effective masses", "method": {"name": "r²SCAN+U without spin–orbit coupling or phonons, as the bare bands' conductivity masses, averaged over each edge's carriers at 300 K", "program": "The DFT code and BoltzTraP2 26.3.1", "known_error": "We have no test on magnets, whose masses depend strongly on the functional and the U."}, "notes": ["A carrier's mass is the harmonic mean over directions.", "The distance to the next band is the least at one k-point, among the states within 0.1 eV of the edge.", "A density-of-states mass is that of one band with both spins which would hold as many carriers.", "The moments are held in their order, which a real crystal may have lost at 300 K. Another order, even of nearly the same energy, can halve or double a heavy mass.", "These masses can depend strongly on the U, and with the same U two codes differed by a quarter in one of our tests. Real carriers in such a crystal may hop as small polarons, which are left out.", "Coordinates of k are in the reciprocal axes of the conventional cell.", "The remaining notes are on the crystal's structure and ground state.", "In our tests on oxides, the gap in r²SCAN with a U missed measured ones by 0.5 eV on average, and was about as often too wide as too narrow.", "r²SCAN+U can choose the wrong magnetic order, or give one to a crystal that really has none.", "With a U, an order of the d orbitals can distort a crystal far more than it really does."], "caution": "Some of these results are doubtful; see the notes after them.", "values": {"electron_mass_mₑ": 2.1, "electron_masses_by_direction_mₑ": {"at 10° from the normal to the ab plane": 1.2, "along b": 2.5, "at 10° from a": 5.0}, "electron_density_of_states_mass_mₑ": 1.4, "effective_density_of_conduction_states_at_300_K_per_cm3": 4e+19, "conduction_bottom_at": "zone-boundary point k = (1, 0, −0.5)", "distance_to_the_next_conduction_band_of_its_spin_eV": 0.21, "distance_to_the_conduction_bottom_of_the_other_spin_eV": 1.42, "hole_mass_mₑ": 2.4, "hole_masses_by_direction_mₑ": {"at 3° from the normal to the bc plane": 1.2, "along b": 4.7, "at 3° from c": 5.1}, "hole_density_of_states_mass_mₑ": 2.1, "effective_density_of_valence_states_at_300_K_per_cm3": 7.7e+19, "valence_top_at": "zone-boundary point k = (1, 0, 0)", "distance_to_the_next_valence_band_of_its_spin_eV": 0.03, "distance_to_the_valence_top_of_the_other_spin_eV": 1.24}, "structure": {"cell": {"a": 10.316, "b": 5.957, "c": 5.931, "beta": 124.89}, "sites": [["Zn", "4i", 0.3743, 0, 0.6227], ["Fe", "4e", 0.25, 0.25, 0], ["V", "2a", 0, 0, 0], ["V", "2c", 0, 0, 0.5], ["O", "4i", 0.2354, 0, 0.7512], ["O", "4i", 0.2422, 0, 0.2208], ["O", "8j", 0.0087, 0.2289, 0.7627]], "relaxed_in": "r²SCAN+U (U = 2.5 eV on Fe and 1 eV on V)", "starting_structure": "a calculated one from the Alexandria database"}, "ground_state": {"method": "r²SCAN+U", "program": "dft", "energy_above_hull_meV_per_atom": 0, "magnetic_order": "ferrimagnetic"}, "notes_on_the_results": {"notes": ["The gap of these bands, 0.65 eV, is well under HSE06's, 1.77, but HSE06 can overstate the gaps of such compounds, so either may be the nearer.", "The remaining notes are on the crystal's structure and ground state.", "The crystal's structure is within 0.1 Å of space group Imma.", "The crystal's relaxation began in space group Imma with 14 atoms in the primitive cell, and didn't keep that symmetry."]}, "run_times": {"this_property": ["r²SCAN+U single point with band energies, 5 runs (14 atoms, 294 k-points, spin-polarised): from 19 s (bands at 100 k-points) to 32 s (bands at 320 k-points) on 16 vCPUs (AMD EPYC), summing to 2.1 min.", "BoltzTraP2, band interpolation and Boltzmann transport (14 atoms, 6 bands, 607 irreducible k-points): 13 s on 4 vCPUs (AMD EPYC).", "Together these used 34 vCPU-minutes."]}}